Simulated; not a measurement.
{"formula": "TaVCr", "space_group": "Imma", "property": "plasma frequency and Fermi velocity", "method": {"name": "r²SCAN", "program": "The DFT code and BoltzTraP2 26.3.1", "known_error": "In our tests on 28 metals, its plasma frequencies missed the measured ones by 13% in the median and were mostly too high, most of all in the magnets Fe and FeSn, at 1.7 and 2.6 times the measured."}, "notes": ["BoltzTraP2 interpolated the bands from 369 irreducible k-points. The sums over the Fermi surface are at 300 K, without spin–orbit coupling. The plasma frequency is Drude's, unscreened. All electrons are taken to have one mean free path λ, which isn't calculated. Correlations that make electrons heavier are left out."], "structure": {"cell": {"a": 4.906, "b": 5.009, "c": 6.976}, "sites": [["Ta", "4e", 0, 0.25, 0.6238], ["V", "4a", 0, 0, 0], ["Cr", "4c", 0.25, 0.25, 0.25]], "relaxed_in": "r²SCAN", "starting_structure": "a calculated one from the Open Quantum Materials Database"}, "values": {"plasma_frequency_eV": 4.13, "rms_fermi_velocity_1e5_m_per_s": 4.6, "resistivity_times_mean_free_path_1e-16_ohm_m2": 14.1, "lowest_plasma_frequency_eV": 3.88, "highest_plasma_frequency_eV": 4.43, "resistivity_times_mean_free_path_along_best_axis_1e-16_ohm_m2": 12.2, "resistivity_times_mean_free_path_along_worst_axis_1e-16_ohm_m2": 16.8}, "ground_state": {"method": "r²SCAN", "program": "dft", "energy_above_hull_meV_per_atom": 0, "magnetic_order": "none"}, "notes_on_the_results": {"notes": ["The plasma frequency is 4.43 eV along a, 4.07 along b and 3.88 along c, with a root mean square of 4.13. On their own k-mesh, these sums have 0.44 states per eV and atom at the Fermi level.", "The resistivity times λ is 12.2 × 10⁻¹⁶ Ω m² along a, 13.9 along b and 16.8 along c, with a harmonic mean of 14.1."]}, "run_times": {"this_property": ["r²SCAN single point with band energies, 3 runs (6 atoms, 8×8×8 k-mesh): from 15 s (bands at 171 k-points) to 19 s (bands at 320 k-points) on 4 vCPUs (AMD EPYC), summing to 52 s.", "BoltzTraP2, band interpolation and Boltzmann transport, 2 runs (6 atoms, 5 bands): 6 s (171 irreducible k-points) and 8 s (369 irreducible k-points) on 4 vCPUs (Intel Xeon).", "Together these used 4.4 vCPU-minutes."]}}